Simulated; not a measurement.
{"formula": "Sr3Hf2O7", "space_group": "Ccce", "property": "Raman spectrum", "method": {"name": "harmonic modes at Γ, from force constants, Born charges and Raman tensors by perturbation theory in r²SCAN, with Placzek's formula for a powder's areas at 532 nm and 300 K, off resonance", "program": "The DFT code, with our own scripts for the modes, their symmetries and their areas", "known_error": "In our tests on 40 insulators, half of 110 measured Raman lines were met within 1.4%, and nine in ten within 7%; none of those crystals had an imaginary mode at Γ."}, "notes": ["Strongest means of largest area. Widths aren't calculated, and a narrow line may stand taller.", "A mode whose frequency is imaginary or zero has no Raman strength.", "Only a few kinds of bond are examined in naming a mode's motion, so it may also stretch others.", "A negative frequency is an imaginary one.", "Wavevectors q are in the reciprocal axes of the conventional cell. After ≡ comes the shortest equivalent one.", "The values leave out spin–orbit coupling.", "The remaining notes are on the crystal's structure and ground state.", "The gap in r²SCAN is typically 20 to 30% too narrow, by our tests."], "caution": "Some of these results are doubtful; see the notes after them.", "values": {"lines_allowed_by_symmetry": 36, "strongest_line_cm-1": null, "strongest_line_percent_of_area": null, "strongest_line_efficiency_1e-9_per_cm_per_sr": null, "total_efficiency_1e-9_per_cm_per_sr": null, "lines": [{"frequency_cm-1": -77, "symmetry": "B3g", "area_percent_of_strongest": null, "kinetic_energy_and_motion": "O 74%, Sr 26%"}, {"frequency_cm-1": -38, "symmetry": "B1g", "area_percent_of_strongest": null, "kinetic_energy_and_motion": "O 58%, Sr 41%"}, {"frequency_cm-1": 52, "symmetry": "B3g", "area_percent_of_strongest": null, "kinetic_energy_and_motion": "Sr 85%"}, {"frequency_cm-1": 66, "symmetry": "B3g", "area_percent_of_strongest": null, "kinetic_energy_and_motion": "Sr 49%, Hf 40%"}, {"frequency_cm-1": 66, "symmetry": "B1g", "area_percent_of_strongest": null, "kinetic_energy_and_motion": "Sr 75%, Hf 20%"}, {"frequency_cm-1": 68, "symmetry": "B1g", "area_percent_of_strongest": null, "kinetic_energy_and_motion": "Sr 58%, Hf 25%, O 17%"}, {"frequency_cm-1": 106, "symmetry": "B3g", "area_percent_of_strongest": null, "kinetic_energy_and_motion": "Sr 45%, Hf 41%"}, {"frequency_cm-1": 106, "symmetry": "B1g", "area_percent_of_strongest": null, "kinetic_energy_and_motion": "Hf 43%, Sr 42%"}, {"frequency_cm-1": 114, "symmetry": "B2g", "area_percent_of_strongest": null, "kinetic_energy_and_motion": "Sr 72%, Hf 22%"}, {"frequency_cm-1": 132, "symmetry": "B2g", "area_percent_of_strongest": null, "kinetic_energy_and_motion": "Hf 56%, Sr 42%"}, {"frequency_cm-1": 143, "symmetry": "B3g", "area_percent_of_strongest": null, "kinetic_energy_and_motion": "Sr 51%, O 34%, Hf 15%"}, {"frequency_cm-1": 154, "symmetry": "Ag", "area_percent_of_strongest": null, "kinetic_energy_and_motion": "Hf 81%"}, {"frequency_cm-1": 154, "symmetry": "B3g", "area_percent_of_strongest": null, "kinetic_energy_and_motion": "O 52%, Hf 30%, Sr 18%"}, {"frequency_cm-1": 155, "symmetry": "B1g", "area_percent_of_strongest": null, "kinetic_energy_and_motion": "O 50%, Sr 25%, Hf 25%"}, {"frequency_cm-1": 168, "symmetry": "B2g", "area_percent_of_strongest": null, "kinetic_energy_and_motion": "Sr 78%, Hf 19%"}, {"frequency_cm-1": 179, "symmetry": "B1g", "area_percent_of_strongest": null, "kinetic_energy_and_motion": "O 43%, Sr 31%, Hf 26%"}, {"frequency_cm-1": 185, "symmetry": "Ag", "area_percent_of_strongest": null, "kinetic_energy_and_motion": "Sr 83%"}, {"frequency_cm-1": 215, "symmetry": "B3g", "area_percent_of_strongest": null, "kinetic_energy_and_motion": "O 81%"}, {"frequency_cm-1": 216, "symmetry": "B1g", "area_percent_of_strongest": null, "kinetic_energy_and_motion": "O 84%"}, {"frequency_cm-1": 237, "symmetry": "Ag", "area_percent_of_strongest": null, "kinetic_energy_and_motion": "O 86%"}, {"frequency_cm-1": 263, "symmetry": "B3g", "area_percent_of_strongest": null, "kinetic_energy_and_motion": "O 85%"}, {"frequency_cm-1": 267, "symmetry": "B1g", "area_percent_of_strongest": null, "kinetic_energy_and_motion": "O 73%, Hf 26%"}, {"frequency_cm-1": 276, "symmetry": "B2g", "area_percent_of_strongest": null, "kinetic_energy_and_motion": "O 92%"}, {"frequency_cm-1": 293, "symmetry": "B3g", "area_percent_of_strongest": null, "kinetic_energy_and_motion": "O 45%, Hf 44%"}, {"frequency_cm-1": 313, "symmetry": "B1g", "area_percent_of_strongest": null, "kinetic_energy_and_motion": "O 60%, Hf 25%, Sr 15%"}, {"frequency_cm-1": 391, "symmetry": "B3g", "area_percent_of_strongest": null, "kinetic_energy_and_motion": "O 98%"}, {"frequency_cm-1": 393, "symmetry": "B1g", "area_percent_of_strongest": null, "kinetic_energy_and_motion": "O 98%"}, {"frequency_cm-1": 427, "symmetry": "B2g", "area_percent_of_strongest": null, "kinetic_energy_and_motion": "O 100%"}, {"frequency_cm-1": 430, "symmetry": "Ag", "area_percent_of_strongest": null, "kinetic_energy_and_motion": "O 90%"}, {"frequency_cm-1": 483, "symmetry": "B2g", "area_percent_of_strongest": null, "kinetic_energy_and_motion": "O 98%; stretches Hf–O"}, {"frequency_cm-1": 553, "symmetry": "B3g", "area_percent_of_strongest": null, "kinetic_energy_and_motion": "O 98%; stretches Hf–O"}, {"frequency_cm-1": 553, "symmetry": "B1g", "area_percent_of_strongest": null, "kinetic_energy_and_motion": "O 98%; stretches Hf–O"}, {"frequency_cm-1": 573, "symmetry": "B2g", "area_percent_of_strongest": null, "kinetic_energy_and_motion": "O 100%; stretches Hf–O"}, {"frequency_cm-1": 592, "symmetry": "Ag", "area_percent_of_strongest": null, "kinetic_energy_and_motion": "O 95%; stretches Hf–O"}, {"frequency_cm-1": 623, "symmetry": "Ag", "area_percent_of_strongest": null, "kinetic_energy_and_motion": "O 100%; stretches Hf–O"}, {"frequency_cm-1": 822, "symmetry": "B2g", "area_percent_of_strongest": null, "kinetic_energy_and_motion": "O 100%; stretches Hf–O"}], "optical_modes_by_where_symmetry_allows_them": {"Raman": "6Ag + 11B1g + 8B2g + 11B3g", "infrared": "10B1u + 7B2u + 10B3u", "neither Raman nor infrared": "6Au"}, "mean_electronic_permittivity": 3.89}, "structure": {"origin_choice": 2, "cell": {"a": 5.729, "b": 21.286, "c": 5.728}, "sites": [["Sr", "4a", 0, 0.25, 0.25], ["Sr", "8f", 0, 0.0615, 0.25], ["Hf", "8f", 0, 0.6516, 0.25], ["O", "4b", 0, 0.25, 0.75], ["O", "8f", 0, 0.5537, 0.25], ["O", "16i", 0.1992, 0.1532, 0.0507]], "relaxed_in": "r²SCAN", "starting_structure": "a calculated one from the Materials Project"}, "ground_state": {"method": "r²SCAN", "program": "dft", "energy_above_hull_meV_per_atom": 11, "magnetic_order": "none"}, "notes_on_the_results": {"notes": ["By the unsettled areas, the line of largest area above 50 cm⁻¹, at 592 cm⁻¹ and of symmetry Ag, has an efficiency of 17.2 × 10⁻⁹ per cm and steradian, and 14% of the area of all the lines above 50 cm⁻¹. Together, they have 121 × 10⁻⁹ per cm and steradian.", "The line at 427 cm⁻¹ is 72% as strong as the strongest, so the calculation's error could make them change places.", "No strongest line or area counts as a value, since the structure is unstable as calculated.", "In the vibration at 592 cm⁻¹, with the largest move of an atom taken as 0.1 Å, the first-order changes of length include −0.01 to +0.11 Å for Hf–O (2.07 to 2.09 Å long, and changing most at 2.08) and −0.10 to +0.01 Å for Sr–O (2.45 to 2.87 Å long, and changing most at 2.45).", "For the three strongest lines by the unsettled areas, the sites with at least 15% of the kinetic energy are: O2 (91%) in the Ag line at 592 cm⁻¹; O3 (91%) in the B2g line at 427 cm⁻¹; O3 (100%) in the Ag line at 623 cm⁻¹. An element's sites are numbered in the structure's order.", "An imaginary frequency means that in r²SCAN the crystal would distort along that vibration. Moving the atoms along the vibration at 77i cm⁻¹ would lower the space group to C2/c.", "The polar mode at 6 cm⁻¹ is so soft that a small error in the forces would move it far.", "Its harmonic spectrum, by frozen waves, has a mode of 77i cm⁻¹ at the zone-boundary point q = (1, 0, 0) ≡ (0, 1, 0), so the crystal may distort at 0 K, and all of this is for the undistorted structure."]}, "run_times": {"this_property": ["r²SCAN DFPT Γ-point phonons, permittivity and Born charges with their ground state (24 atoms, 32 k-points, further k-points of its own for the field's response): 86 s on 16 vCPUs (AMD EPYC).", "r²SCAN DFPT Raman tensors and χ⁽²⁾ with their ground state (24 atoms, 3×3×3 k-mesh, 4×4×4 k-mesh for the density and further k-points of its own for the field's response): 2.4 min on 16 vCPUs (AMD EPYC).", "Together these used 61 vCPU-minutes."]}}